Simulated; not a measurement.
{"property": "capture of carriers at a defect's level", "host": "α-quartz SiO₂", "formula": "SiO2", "space_group": "P3_221", "defect": "Ga on a site of Si next to Mg on a site of Si", "symbol": "Ga_Si–Mg_Si", "level": "(-2/-3)", "method": "Every value is calculated by DFT, and not measured, in our plane-wave PAW DFT code. Each is under its method's name: the screened hybrid HSE06; DD-r²SCAN, which is r²SCAN with a share of 1/ε∞ = 0.417 of unscreened exact exchange; the middle-range hybrid HISS; or plain r²SCAN, whose gap is too narrow. The cell has 144 sites, on r²SCAN's lattice, with one mean-value k-point and smooth cutoffs centred on 510 eV (HSE06 and HISS) and 540 eV (DD-r²SCAN and r²SCAN). Each charge's start came from a search of many sites, shapes and spins in r²SCAN and HSE06, on an earlier build. HSE06 relaxed those starts. To find two states that a downhill path joins, one charge's structure is then given the other charge and relaxed. Each method relaxed both states at those spins, and followed each along the line through the minima, with closed shells kept unpolarised. Lower electronic states were searched for at both minima's structures, and not at the other points. The points take a looser SCF tolerance than the default, which moved a test's energy by under 0.2 meV. Where the carrier leaves its orbital on the defect, the difference of the two curves is extended as a straight line. Levels have Kumagai and Oba's correction (Phys. Rev. B 89, 195205), and count from that method's own band edges. The ions beyond the cell are added, as a second vibration that a point charge displaces, to the relaxation energies, Huang–Rhys factors, light, barriers and cross-sections. Cross-sections follow Alkauskas, Yan and Van de Walle (Phys. Rev. B 90, 075202), on each method's anharmonic curves. All take HSE06's electron–phonon coupling with the bands within 26 meV of the edge, uncorrected for the cell's charge, and a point charge's Sommerfeld factor at HSE06's harmonic mean mass. That analysis is by our own code. There is no spin–orbit coupling, dispersion term, vibrational entropy or narrowing of the gap by vibrations.", "lab_check": {"result": "This kind missed most of the marks that were set before it was compared with measurements. Only its levels passed. The figures are HSE06's, mostly for Si, Ge and GaN, and no gate oxide or silicon nitride was checked.", "levels": "Passed in HSE06 and DD-r²SCAN, and missed in the other two. 55 of 57 were found, and missed by 0.13 eV on average (10% of the gap), and by up to 0.67. DD-r²SCAN's missed by 0.13, HISS's by 0.18 and r²SCAN's by 0.28. Differences within a host missed by 0.14 eV, which is 90% of their mean size, though those over 0.2 eV had the right sign in 93% of pairs. The only three in oxides (Ga₂O₃ and ZnO) were all about 0.4 eV too shallow (34 to 71% of their depth). HSE06's gaps of GaN and AlN are 8% too narrow, and the other hybrids' 5 to 16% too wide. Oxides' gaps may be further off.", "relaxation_energies": "Missed. 20 were too large by 0.17 eV on average (53% of the measured mean), as an offset and not a factor, and the other hybrids' were larger still. In GaN about 0.07 eV of that comes from how the measured ones are defined. Changes within a host were good to 28%, and those over 0.1 eV had the right sign in 96% of pairs. Ten phonon energies were 37% too low, largely as they leave out the ions beyond the cell.", "light": "Missed. All 16 energies were too low, by 0.45 eV on average (17%; DD-r²SCAN's missed by 12% and HISS's by 11%) and by up to 1.3 in ZnO, though changes over 0.2 eV within a host all had the right sign. Ten widths in GaN were within 11% on average, but their order was unreliable.", "cross_sections": "Missed badly. 30 of 44 got a value. The 16 that release under three times their relaxation energy were off by a median factor of 10, and by up to 10⁵. The other 14 were off by a median factor of about 6,000, and by up to 10¹⁰ or more, nearly all too low, as were all 7 at attractive centres.", "barriers": "Missed. The cross-sections' own had a value for only 11, which missed by 0.02 eV on average, or as much as their size. Of the 16 classical barriers on the curves, 8 were under 0.1 eV, and the rest were 0.12 to 2.3 eV. So a high barrier or a small cross-section here doesn't show that the real capture is slow."}, "known_error": "A random sample, of 69 levels of 25 defects, was repeated in HSE06 in a cell about twice as large, at one k-point. In gaps over 2 eV the levels moved by 0.3% of the gap on average, the relaxation energies by 1.5% of their mean and the barriers by 5% of theirs. In narrower gaps those were 1.3%, 7% and 27%, the last mostly in a few cases. Cross-sections typically moved under twofold, but at worst by over 10⁵ (in Ge). By the later, fuller set of those repeats, about one in nine distances between the minima, and one in seven Huang–Rhys factors, moved by 10% or more. Searching 26 crossings in all coordinates changed their barriers by about 20% of their mean, and lowered 5 by over 0.1 eV. In a small cell, VASP's HSE06 repeated 172 sums of the two relaxation energies to 0.3% of their mean in the wider gaps, and to 0.5% in the narrower. In one more it ended in another electronic state, and was 55% higher. A barrier that rests on an extended curve is rough. Searching 61 defects again, with three times the random moves, found a lower state at 7 of their 183 stable charges (4%).", "definitions": "Q is the mass-weighted distance along the straight line from the higher charge's minimum (x = 0) to the lower's (x = 1). A charge's relaxation energy is its energy at the other's structure above its own minimum. Its phonon energy is from the cell's curvature along Q about that minimum, and its Huang–Rhys factor counts the phonons in its relaxation. A barrier on the curves is the least classical energy at which the two states meet, with the carrier at its band's edge. Tunnelling or a crossing off the line can make a real activation energy far lower, and a repulsive centre's field adds to it. Marcus's is (released − λ)²/4λ, for the mean relaxation energy λ, where the two are within twofold. A capture is inverted if it releases more than the final charge's relaxation energy. Light's energies are vertical ones, between the level and that band's edge. They're given where they lie in the gap and both charges keep the carrier on the defect, and don't show that it glows. A width is at half height, for a Gaussian. It takes one vibration along the line for all those in the cell, and so is narrower than they would give wherever soft and stiff ones both take part. A cross-section is for direct capture by many phonons alone, into one final structure, and is the coefficient over √(3kT/m), with the density-of-states mass. It leaves out capture through excited or hydrogen-like states, other vibrations, Auger capture and light, so a real one can be far larger. The carrier is taken to be in its band, though many oxides trap holes by themselves. A host's atom between the sites, with an empty site beside it, has sometimes just swung aside by about 1 Å, with its bonds whole. A small v is a vacancy.", "notes_with_values_in_HSE06_unless_they_name_another_method": ["Some of these results are doubtful; see the notes after them."], "band_gap_eV": {"HSE06": 7.82, "DD-r²SCAN": 10.58, "HISS": 8.97, "r²SCAN": 6.61}, "level_above_valence_band_eV": {"HSE06": 5.19, "DD-r²SCAN": 7.25, "HISS": 6.02, "r²SCAN": 4.25}, "distance_between_the_minima_u½Å": {"HSE06": 3.37, "DD-r²SCAN": 3.35, "HISS": 3.4, "r²SCAN": 3.3}, "longest_move_of_an_atom_Å": {"HSE06": 0.26, "DD-r²SCAN": 0.25, "HISS": 0.26, "r²SCAN": 0.27}, "part_of_each_relaxation_energy_from_ions_beyond_the_cell_eV": 0.33, "states": [{"charge": -2, "net_spin_μB": 1, "structure_in_HSE06": "One Mg lies 0.36 Å from a 4-fold site of Si, with 4 O at 1.85 to 2.00 Å. One Ga lies on a 4-fold site of Si, with 4 O at 1.79 to 1.85 Å. Those two atoms are 3.38 Å apart.", "relaxation_energy_eV": {"HSE06": 1.28, "DD-r²SCAN": 1.38, "HISS": 1.38, "r²SCAN": 1.07}, "phonon_energy_meV": {"HSE06": 26, "DD-r²SCAN": 27, "HISS": 26, "r²SCAN": 25}, "Huang_Rhys_factor": {"HSE06": 39.0, "DD-r²SCAN": 42.0, "HISS": 42.0, "r²SCAN": 33.0}}, {"charge": -3, "net_spin_μB": 0, "structure_in_HSE06": "One Mg lies on a 4-fold site of Si, with 4 O at 1.88 to 1.91 Å. One Ga lies on a 4-fold site of Si, with 4 O at 1.74 to 1.86 Å. Those two atoms are 3.05 Å apart.", "relaxation_energy_eV": {"HSE06": 1.38, "DD-r²SCAN": 1.45, "HISS": 1.44, "r²SCAN": 1.28}, "phonon_energy_meV": {"HSE06": 29, "DD-r²SCAN": 30, "HISS": 30, "r²SCAN": 28}, "Huang_Rhys_factor": {"HSE06": 39.0, "DD-r²SCAN": 40.0, "HISS": 40.0, "r²SCAN": 37.0}}], "electron_capture": {"reaction": "Ga_Si–Mg_Si(-2) + e⁻ → Ga_Si–Mg_Si(-3)", "centre": "repulsive", "energy_released_eV": {"HSE06": 2.63, "DD-r²SCAN": 3.34, "HISS": 2.95, "r²SCAN": 2.36}, "Marcus's_barrier_eV": {"HSE06": 0.32, "DD-r²SCAN": 0.65, "HISS": 0.42, "r²SCAN": 0.3}, "emitted_light_eV": {"HSE06": 1.25, "DD-r²SCAN": 1.89, "HISS": 1.51, "r²SCAN": 1.08}, "its_width_at_0_K_eV": {"HSE06": 0.62, "DD-r²SCAN": 0.63, "HISS": 0.63, "r²SCAN": 0.61}, "absorbed_light_that_frees_the_carrier_eV": {"HSE06": 3.92, "DD-r²SCAN": 4.72, "HISS": 4.33, "r²SCAN": 3.43}, "doubts_on_the_cross_section": "A point charge overstates the repulsion of so heavy or weakly screened a carrier.", "direct_multiphonon_cross_section_at_300_K_cm²": {"HSE06": "under 1e-24", "DD-r²SCAN": "under 1e-24", "HISS": "under 1e-24", "r²SCAN": "under 1e-24"}, "in_HSE06": {"coupling_eV_per_u½Å": 0.0087, "coupling_taken_at": "Ga_Si–Mg_Si(-3)", "Sommerfeld_factor_at_300_K": 1.3e-08}}, "hole_capture": {"reaction": "Ga_Si–Mg_Si(-3) + h⁺ → Ga_Si–Mg_Si(-2)", "centre": "attractive", "energy_released_eV": {"HSE06": 5.19, "DD-r²SCAN": 7.25, "HISS": 6.02, "r²SCAN": 4.25}, "barrier_rests_on_an_extended_curve_in": "HSE06, DD-r²SCAN, HISS and r²SCAN", "barrier_on_the_curves_eV": {"HSE06": "over 2.5", "DD-r²SCAN": "over 2.5", "HISS": "over 2.5", "r²SCAN": "over 2.5"}, "Marcus's_barrier_eV": {"HSE06": "over 2.5", "DD-r²SCAN": "over 2.5", "HISS": "over 2.5", "r²SCAN": 2.0}, "emitted_light_eV": {"HSE06": 3.91, "DD-r²SCAN": 5.86, "HISS": 4.64, "r²SCAN": 3.17}, "its_width_at_0_K_eV": {"HSE06": 0.6, "DD-r²SCAN": 0.63, "HISS": 0.62, "r²SCAN": 0.55}, "absorbed_light_that_frees_the_carrier_eV": {"HSE06": 6.57, "DD-r²SCAN": 8.69, "HISS": 7.46, "r²SCAN": 5.53}, "doubts_on_the_cross_section": "In HSE06 the capture releases over three times its relaxation energy, where one vibration gives far too little, and other routes usually take over. An attractive centre often captures much faster through its hydrogen-like states.", "direct_multiphonon_cross_section_at_300_K_cm²": {"HSE06": "under 1e-24", "DD-r²SCAN": "under 1e-24", "HISS": "under 1e-24", "r²SCAN": "under 1e-24"}, "in_HSE06": {"coupling_eV_per_u½Å": 0.026, "coupling_taken_at": "Ga_Si–Mg_Si(-2)", "Sommerfeld_factor_at_300_K": 190.0}}, "agreement_between_methods": {"the_level_lies": {"in the gap's upper half": "HSE06, DD-r²SCAN, HISS and r²SCAN"}, "the_lower_barrier_on_the_curves_is": {"the electron's": "HSE06, DD-r²SCAN, HISS and r²SCAN"}, "the_electron's_capture_is": {"inverted": "HSE06, DD-r²SCAN, HISS and r²SCAN"}, "the_hole's_capture_is": {"inverted": "HSE06, DD-r²SCAN, HISS and r²SCAN"}, "range_of_λ_among_the_hybrids_as_percent_of_its_mean": 6}, "atoms_in_HSE06": {"orbital_that_takes_the_carrier": "By Löwdin's projections at x = 0.5 and one k-point, which can make like atoms differ, it has 87% on O4 (mostly p), and 0% on the half of the atoms that is furthest from the defect.", "bonds_and_near_distances_that_change_most_Å_from_-2_to_-3": ["O4–Mg1 2.002 → 1.880", "O4–Ga1 1.850 → 1.738", "O3–Ga1 1.796 → 1.860", "O1–Ga1 1.792 → 1.854", "O5–Mg1 1.853 → 1.903", "O2–Ga1 1.795 → 1.840"], "columns": "atom | place at x = 0, in Å from the defect's middle | move to x = 1, in Å | moments at x = 0 and 1, in μB | Bader charges likewise", "nearest_atoms": ["Mg1 | -0.41 1.32 0.96 | -0.07 -0.14 -0.14 | 0.01 0.00 | 1.75 1.74", "Ga1 | 0.41 -1.32 -0.96 | -0.15 0.17 -0.02 | 0.03 0.00 | 2.04 1.99", "O1 | 1.46 -1.84 0.39 | -0.07 0.04 -0.05 | 0.00 0.00 | -1.53 -1.56", "O2 | -0.61 -2.70 -1.49 | 0.00 0.00 0.02 | 0.00 0.00 | -1.54 -1.57", "O3 | 1.42 -0.69 -2.31 | 0.07 -0.10 -0.02 | 0.02 0.00 | -1.54 -1.56", "O4 | -0.77 0.02 -0.52 | -0.05 0.15 -0.21 | 0.89 0.00 | -0.77 -1.44", "O5 | -1.08 2.87 0.20 | -0.11 0.02 0.18 | 0.01 0.00 | -1.65 -1.65", "O6 | 1.38 1.37 1.41 | -0.07 0.01 -0.01 | 0.00 0.00 | -1.66 -1.66", "O7 | -1.46 0.43 2.24 | 0.03 0.04 0.09 | 0.03 0.00 | -1.64 -1.66"]}, "curves_in_HSE06": {"columns": "x | Q in u½Å | the cell's energy in eV above its own minimum, of Ga_Si–Mg_Si(-2) | of Ga_Si–Mg_Si(-3). Brackets mark a point that the curve leaves out, as one charge's electrons are changing their state there or before it, and a dash one that wasn't obtained.", "points": ["-1.72 | -5.80 | 2.607 | 6.707", "-1.26 | -4.26 | 1.402 | 4.796", "-0.82 | -2.77 | 0.596 | 3.221", "-0.39 | -1.31 | 0.135 | 1.948", "0.00 | 0.00 | 0.000 | 1.049", "0.25 | 0.84 | 0.058 | 0.604", "0.50 | 1.69 | 0.233 | 0.275", "0.75 | 2.53 | 0.531 | 0.070", "1.00 | 3.37 | 0.950 | 0.000", "1.35 | 4.57 | 1.730 | 0.148", "1.71 | 5.77 | (2.645) | 0.607", "2.07 | 6.98 | – | 1.404", "2.45 | 8.25 | – | 2.601"]}, "host_crystal": {"primitive_cell_Å": ["4.9192 0.0000 0.0000", "-2.4596 4.2602 0.0000", "0.0000 0.0000 5.4160"], "supercell_matrix": [[-2, 1, 0], [-2, -3, 0], [2, 1, 2]], "nearest_image_Å": 13, "means_over_directions_in_r²SCAN": {"optical_permittivity": 2.4, "static_permittivity": 4.5, "mean_longitudinal_optical_phonon_meV": 124}, "masses_of_one_band_and_valley_in_HSE06": {"electron": {"density_of_states": 0.49, "harmonic_mean": 0.49}, "hole": {"density_of_states": 4.2, "harmonic_mean": 3.0}}}, "notes_on_the_results": {"notes_with_values_in_HSE06_unless_they_name_another_method": ["This Ga_Si–Mg_Si(-3) lies 0.24 eV above the lowest that was found at that charge, and so is metastable. The level between the two charges' lowest states is at 4.95 eV from the valence band's edge.", "In the search for starts this pair at -2 and -3 lay above its separated parts at every Fermi level, so there it isn't bound, and would last only while they can't move.", "In HSE06, DD-r²SCAN, HISS and r²SCAN the charge correction of Ga_Si–Mg_Si(-3) is large or fits poorly, so the level is less sure.", "A level that involves a strongly relaxed state can depend on the cell. "]}, "run_times": ["HSE06 relaxation and search for lower electronic states in our DFT code, 4 runs (144 atoms): 19 to 40 s each on one H100.", "HSE06 in our DFT code: both charges' relaxations, the points of both curves, and the searches for lower electronic states (144 atoms): 129 s on one H100.", "HSE06 relaxation of the perfect supercell, and band edges in the primitive cell, in our DFT code (144 atoms): 15 s on one H200.", "HSE06 electron–phonon couplings with the band edges in our DFT code (144 atoms): 111 s on one H100.", "DD-r²SCAN in our DFT code: both charges' relaxations, the points of both curves, and the searches for lower electronic states (144 atoms): 227 s on one H100.", "DD-r²SCAN relaxation of the perfect supercell, and band edges in the primitive cell, in our DFT code (144 atoms): 14 s on one H200.", "HISS in our DFT code: both charges' relaxations, the points of both curves, and the searches for lower electronic states (144 atoms): 285 s on one H100.", "HISS relaxation of the perfect supercell, and band edges in the primitive cell, in our DFT code (144 atoms): 24 s on one H200.", "r²SCAN in our DFT code: both charges' relaxations, the points of both curves, and the searches for lower electronic states (144 atoms): 614 s on 32 vCPUs (AMD EPYC 9755).", "r²SCAN relaxation of the perfect supercell, and band edges in the primitive cell, in our DFT code (144 atoms): 10 s on 32 vCPUs (AMD EPYC)."]}